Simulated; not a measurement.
{"formula": "RbK2InBr4", "space_group": "P2/m", "property": "refractive index and optical absorption", "method": {"name": "r²SCAN+rVV10 by independent particles, moved to HSE06's gap, without excitons, local fields, phonons or spin–orbit coupling", "program": "dft", "known_error": "In our tests on 54 crystals with direct gaps over 1.2 eV, it missed the refractive index measured below the gap by 3% on average, while Abbe numbers were about a quarter too high, and absorption near the edge was often only half the measured."}, "notes": ["The onsets share the error of HSE06's gap. In our tests on 31 oxides and halides of Zn, Cd, Ga, In, Ge, Sn or Sb, HSE06's gap was nearly always narrower than the measured one, by 0.55 eV on average.", "Coordinates of k are in the reciprocal axes of the conventional cell.", "The remaining notes are on the crystal's structure and ground state.", "The gap of a halide in r²SCAN+rVV10 is typically 25 to 35% too narrow, by our tests."], "values": {"refractive_index_at_long_wavelengths": 1.79, "electronic_permittivity": 3.19, "refractive_index_at_589_nm": 1.84, "refractive_index_at_589_nm_by_polarisation": {"along b": 1.84, "nearly perpendicular to the bc plane": 1.84, "at 4° from c": 1.85}, "birefringence_at_long_wavelengths": 0.009, "birefringence_at_589_nm": 0.01, "abbe_number": 19, "onset_of_direct_absorption_at_1_per_μm_eV": 4.02, "onset_above_band_gap_eV": 0.08, "onset_of_direct_absorption_at_10_per_μm_eV": 4.42, "direct_absorption_at_589_nm_per_μm": 0, "efficiency_of_an_ideal_solar_cell_0.5_μm_thick_by_direct_absorption_percent": 0.0}, "structure": {"cell": {"a": 8.073, "b": 4.672, "c": 8.165, "beta": 109.28}, "sites": [["Rb", "1a", 0, 0, 0], ["K", "1f", 0, 0.5, 0.5], ["K", "1g", 0.5, 0, 0.5], ["In", "1e", 0.5, 0.5, 0], ["Br", "2m", 0.2515, 0, 0.7423], ["Br", "2n", 0.258, 0.5, 0.2602]], "relaxed_in": "r²SCAN+rVV10", "starting_structure": "a calculated one from the Alexandria database"}, "ground_state": {"method": "r²SCAN+rVV10", "program": "dft", "energy_above_hull_meV_per_atom": 29, "magnetic_order": "none"}, "notes_on_the_results": {"notes": ["Every transition is moved up by 0.52 eV, which makes the least direct gap 3.99 eV, as in HSE06. The band gap in HSE06 is 3.94 eV, and without phonons nothing is absorbed between the two.", "The transition across r²SCAN+rVV10's least direct gap, at the zone-boundary point k = (0.5, 0, 0), is allowed: its Kane energy 2|p|²/m is 1.49 eV, as a mean over polarisations.", "Some polarisation reaches 1 per μm at 3.99 eV, and at 4.38 eV all of them do, a spread of 0.39 eV. The first polarisation lies nearly perpendicular to the bc plane and the last along b, 90° apart.", "Up to 11 eV, the mean ε₂, smoothed by 0.1 eV, has peaks of 3.2 at 4.9 eV, 4.4 at 6.4 eV and 2.9 at 7.8 eV."]}, "run_times": {"this_property": ["HSE06 single point with band energies (8 atoms, 16 k-points, bands at 1 k-point): 13 s on 16 vCPUs (Intel Xeon).", "r²SCAN+rVV10 single point with independent-particle optics (8 atoms, 54 k-points, 84 bands, k·p interpolation between the k-points): 33 s on 4 vCPUs (Intel Xeon).", "r²SCAN+rVV10 single point with independent-particle optics (8 atoms, 54 k-points, 1 k-point for the optics, 21 empty bands): 36 s on 4 vCPUs (Intel Xeon).", "Together these used 8.1 vCPU-minutes."]}}